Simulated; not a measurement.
{"formula": "ZnAlAsS", "space_group": "R3m", "property": "point defect", "of": {"defect": "As on S's site"}, "method": {"name": "DD-RSH-CAM supercell at one k-point, with the atoms held where r²SCAN left them after a search in PBEsol, and corrected for its size", "program": "VASP 6.6.1, with our DFT code for the band gap and the permittivities, and pydefect 0.10.1 for the correction", "known_error": "This sort of defect wasn't checked systematically, but donors' levels deeper than 0.1 eV were 0.4 eV from measured ones on average, and anion vacancies' 0.2 eV."}, "notes": ["Charges from +1 to −1 were calculated, in a supercell of 48 atoms whose images lie 10.4 Å apart. There, at one mean-value k-point, away from Γ, VASP relaxed nine defect structures with PBEsol, and then, with r²SCAN, the best at each charge that the defect held. A relaxation stops, often at its first step in the second functional, once it is predicted to gain under 4 meV more in the first or 8 meV in the second, and that gain is counted. One that runs out of steps may have up to 50 meV left. The size correction (after Kumagai and Oba) uses a static permittivity of 9.5 to 9.9 by axis.", "VASP then ran DD-RSH-CAM on four of the defect's structures and on the perfect cell, with the atoms held. Those are the states that were stable in r²SCAN or might become so, and the hybrid hasn't tested any other charge. The valence-band top is the perfect cell's highest level, moved by r²SCAN's step from its k-point to the true top, and the gap of 2.6 eV is DD-RSH-CAM's by our DFT code. DD-RSH-CAM's share of exact exchange falls from 100% at short range to 15% at long range, which is the inverse of the crystal's electronic permittivity, and is half way between at 0.4 Å.", "Only the nearest neighbours are listed, so longer bonds may be left out.", "The remaining notes are on the crystal's structure and ground state.", "The gap in r²SCAN is typically 20 to 30% too narrow, by our tests."], "values": {"host_band_gap_eV": 2.64, "stable_charges": [0, -1], "further_charges_may_be_stable": true, "transition_levels": [{"charges": "0/-1", "above_valence_band_eV": 0.33, "below_conduction_band_eV": 2.31}]}, "structure": {"cell": {"a": 3.932, "c": 19.068}, "sites": [["Zn", "3a", 0, 0, 0], ["Al", "3a", 0, 0, 0.4972], ["As", "3a", 0, 0, 0.8733], ["S", "3a", 0, 0, 0.3762]], "relaxed_in": "r²SCAN", "starting_structure": "a calculated one from the Alexandria database"}, "ground_state": {"method": "r²SCAN", "program": "our DFT code", "energy_above_hull_meV_per_atom": 3, "magnetic_order": "none"}, "notes_on_the_results": {"notes": ["As the Fermi level rises through the gap, the defect's charge goes from 0 to −1. (0/−1) lies 0.33 eV above the valence-band top and 2.31 eV below the conduction-band bottom. No positive state was found to be stable in the gap (but no starting structure put a second hole into the first one's distortion).", "Counting from the valence-band top, the study from r²SCAN's energies, in HSE06's gap of 2.3 eV, has (0/−1) at 0.31 eV. That puts (0/−1) 1.96 eV below HSE06's conduction-band bottom. That study's energy at a charge of 0 isn't plain r²SCAN's, whose self-interaction tends to spread a carrier. The trapped hole's energy is taken from its orbital, as calculated in the same structure without that carrier.", "At a charge of −1, it has 1 Al at 2.37 Å and 3 Zn at 2.39 Å, where S had 1 Al at 2.31 Å and 3 Zn at 2.41 Å. At a charge of 0, with one unpaired electron and 53% of the atoms' spin on two As, it has 3 Zn at 2.41 to 2.48 Å and 1 Al at 2.41 Å, where S had 1 Al at 2.31 Å and 3 Zn at 2.41 Å.", "With self-interaction taken out, the study in r²SCAN traps a hole 0.31 eV from the valence-band top, at a charge of 0. Methods can differ by half an eV or more on such a carrier, even on one structure.", "These further numbers aren't settled. Another state at a charge of 0 isn't counted, since a carrier has a wide orbital, which in so small a cell gains too much by exchange with itself. If it is counted, then by DD-RSH-CAM's own states, at +1, 0 and −1, (0/−1) lies 0.40 eV above the valence-band top. The energy of so spread a hole depends on the cell. At its one k-point, the perfect crystal's highest filled level lies 0.28 eV below the valence-band top, and the hole gains up to 0.27 eV by exchange with itself."]}, "run_times": {"this_property": ["Our DFT code, r²SCAN DFPT permittivity and Born charges with their ground state (4 atoms, 196 k-points, further k-points of its own for the field's response): 17 s on 4 vCPUs (AMD EPYC).", "Our DFT code, RPA@r²SCAN dielectric matrix at one q-point with its ground state (4 atoms, 4 k-points, 764 empty bands, 150 eV screening cutoff): 8 s on 4 vCPUs (Intel Xeon).", "Our DFT code, DD-RSH-CAM single point (4 atoms, 108 k-points): 12 s on 16 vCPUs (Intel Xeon).", "Our DFT code, r²SCAN single point (4 atoms, 108 k-points): 5 s on 4 vCPUs (AMD EPYC).", "Our DFT code, HSE06 single point (4 atoms, 108 k-points): 8 s on 16 vCPUs (AMD EPYC).", "Our DFT code, r²SCAN single point with band energies (4 atoms, 256 k-points, bands at 4 k-points): 6 s on 4 vCPUs (AMD EPYC).", "Our DFT code, r²SCAN DFPT Γ-point phonons, permittivity and Born charges with their ground state (4 atoms, 196 k-points, further k-points of its own for the field's response): 27 s on 4 vCPUs (AMD EPYC).", "pydefect, finite-size charge corrections, 14 runs: 2 to 3 s each on 4 vCPUs, summing to 33 s.", "Its runs, timed or not, include those on the perfect crystal, and the semilocal search for the defect's structures."]}}